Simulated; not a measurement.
{"formula": "K2Be2Si6O15", "space_group": "Cmc2_1", "property": "orbital make-up of the electronic states", "method": {"name": "r²SCAN, with Löwdin's projections of the states", "program": "our DFT code", "known_error": "In our tests on 61 crystals, our DFT code and VASP agreed within 0.05 eV on a centre and 1 point on a share nine times in ten, but another choice of orbitals often changes a share by 10 to 60% of itself, and typically moves a centre by 0.1 eV, or by 0.3 for an early metal's d and 0.7 for a metal's p."}, "notes": ["Our DFT code projects the states on free atoms' orbitals, made orthogonal by Löwdin's method, and our own script averages over energy, so counts and shares are approximate.", "A shell's centre is the mean energy of the middle 80% of its filled states, over all its element's atoms, and its marks are the means around their 10% and 90% points. Its count includes its share of the bonds, so a formally empty shell has one too.", "What a shell has below the lowest energy that is counted, as in the 2s bands of N, O and F, is left out, so its count can be short.", "Energies are from the valence-band top, and states are counted down to −12 eV, or −17 for K 3p. A shell may have gaps between its marks, so its centre is a mean and needn't be a level. Weight in a distant band can pull a mark far out, and the centre too.", "The shares of the highest filled and the lowest empty state are means over any states that are degenerate with them. Those within 0.3 eV can differ, since a flatter band nearby can outweigh that state.", "The remaining notes are on the crystal's structure and ground state.", "The gap in r²SCAN is typically 20 to 30% too narrow, by our tests."], "caution": "Some of these results are doubtful; see the notes after them.", "values": {"filled_shells": {"K 3p": {"electrons_per_atom": 6.0, "centre_eV": -11.05, "lower_mark_eV": -11.2, "upper_mark_eV": -10.8}, "Si 3p": {"electrons_per_atom": 0.9, "centre_eV": -4.78, "lower_mark_eV": -7.3, "upper_mark_eV": -2.0}, "O 2p": {"electrons_per_atom": 5.2, "centre_eV": -2.89, "lower_mark_eV": -6.7, "upper_mark_eV": -0.6}}, "shares_within_0.3_eV_of_the_valence_band_top_percent": {"O 2p": 97, "Si 3p": 1, "the rest": 2}, "shares_within_0.3_eV_of_the_conduction_band_bottom_percent": {"Si 3p": 3, "O 2p": 2, "the rest": 95}, "shares_of_the_highest_filled_state_percent": {"O 2p": 98, "Si 3p": 1, "the rest": 1}, "shares_of_the_lowest_empty_state_percent": {"Si 3p": 2, "O 2p": 1, "the rest": 98}}, "structure": {"cell": {"a": 7.474, "b": 15.52, "c": 11.454}, "sites": [["K", "4a", 0, 0.0966, 0], ["K", "4a", 0, 0.2423, 0.2774], ["Be", "8b", 0.1532, 0.382, 0.6431], ["Si", "4a", 0, 0.3511, 0.8813], ["Si", "4a", 0, 0.4526, 0.419], ["Si", "8b", 0.2065, 0.0558, 0.7256], ["Si", "8b", 0.2112, 0.2111, 0.5495], ["O", "4a", 0, 0.0746, 0.7657], ["O", "4a", 0, 0.2037, 0.5131], ["O", "4a", 0, 0.3567, 0.7421], ["O", "4a", 0, 0.4025, 0.5406], ["O", "4a", 0, 0.4452, 0.9406], ["O", "8b", 0.1777, 0.425, 0.3449], ["O", "8b", 0.18, 0.3012, 0.9259], ["O", "8b", 0.2276, 0.0378, 0.174], ["O", "8b", 0.2325, 0.2001, 0.1073], ["O", "8b", 0.2359, 0.3681, 0.1353]], "relaxed_in": "r²SCAN", "starting_structure": "a measured one from the Crystallography Open Database"}, "ground_state": {"method": "r²SCAN", "program": "our DFT code", "energy_above_hull_meV_per_atom": 0, "magnetic_order": "none"}, "notes_on_the_results": {"notes": ["The highest energy at which K 3p holds most of the states is −10.82 eV, and the next band begins 1.45 eV above that.", "The rest of the states lies in shells that aren't named, such as most elements' outer s, or in no orbital, as between the atoms. At the conduction-band bottom it is so large that the named shells are a poor description. Most metals' empty p shells aren't projected on, so their neighbours' counts and shares take in part of that weight."]}, "run_times": {"this_property": ["Our DFT code, r²SCAN single point with density of states (50 atoms, 48 k-points, 405-point k-mesh for the density of states): 2.8 min on 16 vCPUs (AMD EPYC)."]}}